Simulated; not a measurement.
{"material": "bilayer TaRhTe₄", "family": "van der Waals bilayers", "design": {"layer": "TaRhTe4"}, "joint": "bilayer TaRhTe₄", "method": "Two layers in vacuum, at 0 K, with their atoms and lattice relaxed in r²SCAN+rVV10 (PAW, 500 eV, and 700 eV for the lattice). They are also pressed up to 1.2 Å closer and relaxed again, and the lower minimum is kept. Stiffnesses are those between the layers' centres of mass, with each plane of atoms free to move as a whole, and that for shear is the mean of two directions. The parted layers keep the joint's lattice. Where a crystal has two unlike gaps that alternate, only one is calculated. Band gaps are found on a k-mesh, where any spin–orbit shift is r²SCAN's, and any shift to HSE06 is interpolated from a mesh that may be coarser. Energies and forces have no spin–orbit coupling or dipole correction. No other stacking, magnetic order or charge-density wave is sought.", "check_against_measurements": {"summary": "Against the shear modes of few-layer graphene, hBN and 18 stacks of chalcogenides, measured by Raman scattering or pump and probe, the mean shear stiffness was 38% off in a change between two of them, and it met the check's bar only without Bi₂Te₃ (Zhao et al., 2014), which had been set aside beforehand. It was too low in every case, and by 26 to 62% in the tellurides, among them MnBi₂Te₄ (Bartram et al., 2022), the only magnet or ternary, and one crystal's softer direction was threefold off (Froehlicher et al., 2017). Against breathing modes the normal stiffness was too low in 17 of 20 crystals, and most of its error is from Bi₂Te₃ and MnBi₂Te₄, whose measurements others contradict. The gap was 0.15 Å wider on average than 26 bulk crystals' (Crystallography Open Database), or 0.08 Å without the four whose outermost atoms are pnictogens. The work of separation missed its bar, and at 0.19 J/m² off in a change did no better than predicting none.", "properties": {"shear stiffness": {"bar": "met", "least_change_taken_as_resolved": "40%"}, "normal stiffness": {"bar": "missed, with an error in a change of 76% on all 20 crystals, against a bar of 28%, and 104% for predicting no change", "least_change_taken_as_resolved": "80%"}, "gap between the layers": {"bar": "missed, with an error in a change of 0.33 Å, against a bar of 0.15, and 0.64 for predicting no change", "least_change_taken_as_resolved": "0.35 Å"}}, "failed": {"work of separation": "an error in a change of 0.19 J/m², against a bar of 0.10 and 0.19 for predicting no change"}}, "start": "The layers began as they lie in a library's structure of the crystal, which a learned potential had relaxed. Their gap began at 3.09 Å. Once relaxed, they were pressed 1.2 Å closer and relaxed again, which led to the same energy, within 0.002 J/m².", "spins": "The calculation has no spin polarisation.", "k_mesh": [14, 5], "values": {"normal_stiffness_GPa_per_nm": 54.8, "breathing_mode_per_cm": 23.6, "breathing_mode_share_of_rigid_motion": 1.0, "shear_stiffness_GPa_per_nm": 18.8, "shear_modes_per_cm": [10.2, 16.7], "gap_between_outermost_nuclei_angstrom": 2.771, "nearest_atoms": "Te–Te", "nearest_distance_angstrom": 3.85, "work_of_separation_J_per_m2": 0.358, "rigid_pull_angstrom_and_J_per_m2": [[-0.3625, 0.0527], [-0.1825, 0.0114], [-0.0025, 0.0], [0.1775, 0.0078], [0.3575, 0.027], [0.5375, 0.0523], [0.7175, 0.0802], [0.8975, 0.1084], [1.0775, 0.1354]], "one_layer_as_it_lies_in_the_joint": {"method": "HSE06 plus r²SCAN's spin–orbit shift; so small a gap may close between the mesh's points", "band_gap_eV": 0.09}, "bilayer": {"method": "HSE06 plus r²SCAN's spin–orbit shift; so small a gap may close between the mesh's points", "band_gap_eV": 0.06}}, "structure_before_relaxing": {"lattice_angstrom": [[3.8347, 0.0, 0.0], [0.0, 12.6611, 0.0], [0.0, 0.0, 25.92]], "symbols": ["Ta", "Rh", "Te", "Te", "Te", "Te", "Te", "Te", "Ta", "Rh", "Te", "Te", "Ta", "Te", "Te", "Te", "Rh", "Te", "Ta", "Te", "Te", "Rh", "Te", "Te"], "positions_angstrom": [[1.917, 0.649, 9.518], [0.0, 3.086, 9.357], [1.917, 2.448, 7.541], [0.0, 1.331, 11.414], [0.0, 11.82, 7.999], [1.917, 10.741, 10.947], [1.917, 4.347, 10.735], [0.0, 5.534, 8.164], [0.0, 9.245, 9.424], [1.917, 6.794, 9.547], [1.917, 8.589, 7.527], [0.0, 7.41, 11.368], [0.0, 12.012, 16.498], [1.917, 11.33, 18.393], [1.917, 0.841, 14.978], [0.0, 1.92, 17.927], [1.917, 9.576, 16.336], [0.0, 10.214, 14.52], [1.917, 3.416, 16.403], [0.0, 8.314, 17.714], [1.917, 7.127, 15.143], [0.0, 5.867, 16.526], [0.0, 4.072, 14.506], [1.917, 5.251, 18.347]], "layer": [0, 0, 0, 0, 0, 0, 0, 0, 0, 0, 0, 0, 1, 1, 1, 1, 1, 1, 1, 1, 1, 1, 1, 1]}, "structure": {"lattice_angstrom": [[3.7679, 0.0, 0.0], [0.0, 12.6187, 0.0], [0.0, 0.0, 25.92]], "symbols": ["Ta", "Rh", "Te", "Te", "Te", "Te", "Te", "Te", "Ta", "Rh", "Te", "Te", "Ta", "Te", "Te", "Te", "Rh", "Te", "Ta", "Te", "Te", "Rh", "Te", "Te"], "positions_angstrom": [[1.884, 0.676, 9.671], [0.0, 3.153, 9.522], [1.884, 2.444, 7.705], [0.0, 1.379, 11.554], [0.0, 11.797, 8.135], [1.884, 10.746, 11.055], [1.884, 4.411, 10.874], [0.0, 5.506, 8.253], [0.0, 9.249, 9.527], [1.884, 6.762, 9.617], [1.884, 8.566, 7.629], [0.0, 7.436, 11.454], [0.0, 11.945, 16.401], [1.884, 11.25, 18.293], [1.884, 0.8, 14.861], [0.0, 1.889, 17.779], [1.884, 9.474, 16.274], [0.0, 10.161, 14.448], [1.884, 3.357, 16.204], [0.0, 8.204, 17.629], [1.884, 7.13, 14.994], [0.0, 5.861, 16.342], [0.0, 4.082, 14.325], [1.884, 5.145, 18.154]], "layer": [0, 0, 0, 0, 0, 0, 0, 0, 0, 0, 0, 0, 1, 1, 1, 1, 1, 1, 1, 1, 1, 1, 1, 1]}, "run_times": ["r²SCAN+rVV10 relaxation of the lattice in the DFT code, 2 runs (24 atoms): 902 to 2,104 s each on 16 vCPUs (AMD EPYC).", "r²SCAN+rVV10 relaxation, 3 runs (12 to 24 atoms): 55 to 235 s each on 16 vCPUs (AMD EPYC, Intel Xeon).", "r²SCAN+rVV10 single points, 13 runs (24 atoms): 119 to 1,005 s each on 16 vCPUs (AMD EPYC, Intel Xeon).", "r²SCAN+rVV10 band edges, 4 runs (12 to 24 atoms): 18 to 205 s each on 16 vCPUs (AMD EPYC, Intel Xeon).", "r²SCAN spin–orbit band edges (12 atoms): 233 s on 16 vCPUs (AMD EPYC).", "HSE06 band edges, 2 runs (12 to 24 atoms): 400 to 1,202 s each on 16 vCPUs (AMD EPYC).", "r²SCAN spin–orbit band edges (24 atoms): 402 s on 60 vCPUs (AMD EPYC)."]}